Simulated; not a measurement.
{"formula": "Sc2Ni3PtGa2", "space_group": "P3m1", "property": "orbital make-up of the electronic states", "method": {"name": "r²SCAN, with Löwdin's projections of the states", "program": "our DFT code", "known_error": "In our tests on 61 crystals, our DFT code and VASP agreed within 0.05 eV on a centre and 1 point on a share nine times in ten, but another choice of orbitals often changes a share by 10 to 60% of itself, and typically moves a centre by 0.1 eV, or by 0.3 for an early metal's d and 0.7 for a metal's p."}, "notes": ["Our DFT code projects the states on free atoms' orbitals, made orthogonal by Löwdin's method, and our own script averages over energy, so counts and shares are approximate.", "A shell's centre is the mean energy of the middle 80% of its filled states, over all its element's atoms, and its marks are the means around their 10% and 90% points. Its count includes its share of the bonds, so a formally empty shell has one too.", "Energies are from the Fermi level, and states are counted down to −12 eV, or −17 for Sc 3d, Ga 4s and Ga 4p. A shell may have gaps between its marks, so its centre is a mean and needn't be a level. Weight in a distant band can pull a mark far out, and the centre too.", "Densities of states are of both spins, and are converged to about 5%, except beside narrow peaks and in dips. Those at the Fermi level are averaged over about 0.1 eV, so beside a steep edge they take in its tail.", "The rest of the states lies in shells that aren't named, such as most elements' outer s, or in no orbital, as between the atoms. Most metals' empty p shells aren't projected on, so their neighbours' counts and shares take in part of that weight.", "The d shell of Sc is wide enough to take in part of the neighbours' states, so its weight in the filled states and at the Fermi level can be too high.", "These states are calculated without spin–orbit coupling, which would split Pt 5d."], "values": {"filled_shells": {"Sc 3d": {"electrons_per_atom": 1.8, "centre_eV": -2.25, "lower_mark_eV": -5.5, "upper_mark_eV": -0.3}, "Ni 3d": {"electrons_per_atom": 8.9, "centre_eV": -1.79, "lower_mark_eV": -3.1, "upper_mark_eV": -0.9}, "Pt 5d": {"electrons_per_atom": 9.0, "centre_eV": -3.83, "lower_mark_eV": -5.2, "upper_mark_eV": -1.8}, "Ga 4s": {"electrons_per_atom": 1.3, "centre_eV": -7.05, "lower_mark_eV": -8.9, "upper_mark_eV": -2.1}, "Ga 4p": {"electrons_per_atom": 2.5, "centre_eV": -3.31, "lower_mark_eV": -5.9, "upper_mark_eV": -0.5}}, "states_at_the_fermi_level_per_eV_per_atom": 0.68, "mean_states_per_eV_per_atom_in_ranges_from_the_fermi_level": {"−1.5 to 0 eV": 1.2, "−0.3 to 0 eV": 0.63, "0 to 0.3 eV": 0.63, "0 to 1.5 eV": 0.48}, "shares_at_the_fermi_level_percent": {"Sc 3d": 27, "Ga 4p": 27, "Ni 3d": 26, "Pt 5d": 4, "Ga 4s": 1, "the rest": 14}, "states_at_the_fermi_level_per_eV_per_atom_of_its_element": {"Sc 3d": 0.74, "Ni 3d": 0.48, "Pt 5d": 0.23, "Ga 4s": 0.035, "Ga 4p": 0.72}}, "structure": {"cell": {"a": 4.108, "c": 8.203}, "sites": [["Sc", "1a", 0, 0, 0], ["Sc", "1b", "1/3", "2/3", 0.4848], ["Ni", "1a", 0, 0, 0.3223], ["Ni", "1a", 0, 0, 0.6497], ["Ni", "1b", "1/3", "2/3", 0.1675], ["Pt", "1b", "1/3", "2/3", 0.8329], ["Ga", "1c", "2/3", "1/3", 0.2466], ["Ga", "1c", "2/3", "1/3", 0.7223]], "relaxed_in": "r²SCAN", "starting_structure": "a calculated one from the Open Quantum Materials Database"}, "ground_state": {"method": "r²SCAN", "program": "our DFT code", "energy_above_hull_meV_per_atom": 47, "magnetic_order": "none"}, "notes_on_the_results": {"notes": ["Within 1.5 eV of the Fermi level the density of states, per eV and atom and averaged over about 0.1 eV, is highest (2.04) at −1.35 eV. It stays above half of that from −2.58 to −0.73 eV, which reaches beyond those 1.5 eV. Within 1.5 eV of the Fermi level it is lowest (0.22) at +0.70 eV."]}, "run_times": {"this_property": ["Our DFT code, r²SCAN single point with density of states (8 atoms, 500 k-points, 2,592-point k-mesh for the density of states): 32 s on 16 vCPUs (AMD EPYC)."]}}